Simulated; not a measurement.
{"material": "amorphous SiO₂/largely crystalline HfO₂ with an oxide layer of 50% Al and 50% Hg", "family": "dipole layers between amorphous silica and largely crystalline hafnia", "design": {"dopant": "Hg", "codopant": "Al", "share": 50}, "added_cations_1e14_per_cm2": {"Al": 3.63, "Hg": 3.63}, "method": "Learned potentials made this structure. NEP89 quenched the two films, and PET-MAD relaxed them, and then, with every mass set to 25 u, melted the middle of the stack at 5000 K, held it at 3200 K for 4.5 ps, cooled it to 1400 K in 9 ps and then to 100 K, and relaxed it. r²SCAN at 500 eV (PAW, Γ point, dipole correction) then relaxed it for up to 12 steps, towards 0.12 eV/Å. Atoms tagged 0 stayed where the potentials put them, and those tagged 2 moved as one body. The undoped stacks' and crystalline oxides' values were calculated beforehand in the DFT code, with the same PAW files. A threshold shift is the vacuum step of a blank, which is the same stack with a layer of HfO₂, less this stack's.", "check_against_measurements": "This method missed its check: for six elements, differences between mean shifts were 0.32 V off, where 0.25 was allowed and predicting no change gives 0.44. That supports a large change's direction, and not its size. The other quantities are unchecked. Measured with Al alone, in other stacks: +40 mV for each 10¹⁴/cm² (Suarez-Segovia et al., IEEE Electron Device Letters), and +0.12 V for 0.56 nm of its oxide (Zheng et al., IEEE Transactions on Electron Devices, 2022). No measured shift was compared for Hg.", "limits": "There is no silicon channel, gate metal or fixed charge, and the layer was put at the interface by hand. The potentials have no explicit long-range electrostatics. PET-MAD's energies favour large dipoles more than r²SCAN's do, so it probably exaggerates differences between layers. The slab's free faces can set its gap. The melt's height is fixed by an assumed volume for each oxide, which the added thickness mostly repeats.", "note": "This is one small glass. Its step scatters from glass to glass by 0.6 to 1.2 V, depending on the layer, so only the mean of many is a prediction. A state's shares are as the DFT code divides it among the atoms, and another division would give other shares.", "zero_of_the_shifts": "The blank only adds HfO₂ to HfO₂, which should shift nothing, yet its vacuum step lies 0.26 ± 0.05 V from that of the stack with no layer, for an unknown cause. So the zero of these shifts is unsure by about that much, and those from the blank were mostly more negative than the measured ones.", "threshold_shift_of_all_cells_V": {"mean": -0.323, "standard_error": 0.075, "cells": 103, "mean_from_the_stack_with_no_layer": -0.052}, "left_out_of_the_mean_because": "the gap was under 0.2 eV", "r2SCAN": {"vacuum_step_hafnia_less_silica_eV": -2.43, "slab_gap_eV": 0.041, "highest_filled_state_shares": {"O": 0.91, "Si": 0.05, "Hf": 0.0, "Al": 0.0, "Hg": 0.04}, "lowest_empty_state_shares": {"O": 0.53, "Si": 0.01, "Hf": 0.04, "Al": 0.0, "Hg": 0.41}, "threshold_shift_V": 0.803, "largest_force_left_eV_per_angstrom": 0.604, "dopants": {"Al": {"effective_coordination_number": 5.01, "oxygen_bond_angstrom": 1.861, "share_of_its_oxygens_on_Si": 0.2, "share_of_its_oxygens_on_Hf": 0.85}, "Hg": {"effective_coordination_number": 2.75, "oxygen_bond_angstrom": 2.182, "share_of_its_oxygens_on_Si": 0.29, "share_of_its_oxygens_on_Hf": 0.71}}, "Si_O_Si_bridges": 44, "oxygens_on_one_Si": 8, "O_O_bonds": 0}, "structure_from_the_learned_potentials": {"cell_angstrom": [10.5, 10.5, 29.0], "elements": "O O O Si O Si Si Si O O O O O O Si O Si Si O O O O O O Si O Si O O Si Si Si O Si O O O Si Si O O O O O O O O Si O O O Si O Si O O O O O O Si O Si O Si O Si O Si O Si O O O O O O O Hf O O O O O O Hf Hf Hf O Hf O Hf O O Hf O O O O O O O O O O Hf O O Hf O O O O Hf O Hf Hf O O O O Hf O Hf O O Hf O O O Hf Hf O O Hf Hf Hf Hf O Hf Hf O O Hf O O O O O Al O O O O Hg Al Hg Al Al Hg O Hg", "tags": "101000111111111001111000110001010101111100111011101011100000001001110000112112112122122211111222121211211222112211112222212112211111212222212221111111111111111111", "positions_angstrom": [[5.276, 7.94, 11.558], [4.009, 0.845, 5.912], [0.877, 0.651, 11.53], [4.506, 9.771, 6.027], [3.148, 3.468, 6.379], [2.521, 4.906, 6.976], [3.469, 4.955, 9.953], [9.114, 2.96, 9.4], [5.589, 0.127, 12.503], [0.565, 5.526, 12.671], [9.208, 1.883, 12.45], [1.636, 9.458, 14.56], [2.521, 5.713, 11.025], [8.955, 6.962, 12.824], [5.26, 1.759, 12.564], [4.399, 2.02, 8.272], [7.486, 9.611, 6.218], [3.996, 2.023, 9.848], [3.231, 1.379, 12.529], [3.131, 0.66, 10.098], [7.593, 9.05, 11.883], [7.993, 0.663, 6.077], [10.472, 0.589, 6.462], [8.596, 8.468, 5.804], [6.043, 9.418, 11.534], [7.389, 6.644, 10.768], [9.773, 7.464, 6.36], [3.448, 8.718, 5.316], [9.188, 4.302, 8.489], [2.46, 0.334, 11.53], [3.411, 1.947, 6.975], [9.539, 5.469, 13.158], [0.634, 7.739, 5.47], [0.202, 2.087, 11.8], [2.069, 1.305, 7.633], [2.656, 9.344, 12.065], [2.526, 7.143, 13.383], [8.422, 7.714, 11.463], [2.154, 5.763, 12.604], [7.844, 2.944, 10.397], [2.666, 6.396, 6.268], [0.243, 10.16, 8.857], [9.571, 8.207, 10.454], [3.135, 3.377, 10.153], [1.055, 2.843, 12.937], [9.349, 5.873, 6.287], [5.9, 9.857, 9.961], [2.744, 8.739, 13.562], [1.614, 8.021, 9.733], [8.902, 1.745, 8.355], [5.158, 2.152, 10.96], [9.834, 4.478, 7.001], [4.978, 5.417, 10.441], [8.024, 2.942, 12.005], [10.44, 2.826, 10.358], [1.863, 9.152, 7.156], [10.144, 7.732, 7.937], [6.03, 9.548, 5.446], [9.42, 3.087, 6.196], [0.948, 4.583, 7.15], [9.185, 1.55, 6.755], [3.348, 5.159, 8.333], [5.799, 6.81, 10.462], [7.209, 9.273, 7.781], [2.166, 7.961, 6.042], [6.754, 2.473, 12.825], [0.181, 8.523, 9.28], [8.594, 4.419, 12.364], [1.078, 0.036, 7.517], [4.611, 9.432, 7.625], [5.838, 8.989, 8.579], [5.655, 7.423, 8.968], [7.963, 4.538, 19.635], [4.608, 2.592, 13.908], [1.602, 4.236, 23.632], [5.409, 3.944, 19.97], [2.956, 0.989, 19.285], [4.041, 0.727, 23.682], [9.634, 0.932, 18.33], [8.26, 7.437, 19.309], [1.637, 2.49, 21.675], [5.663, 0.593, 20.086], [1.601, 0.736, 23.628], [6.854, 7.731, 23.633], [0.38, 0.692, 20.007], [5.479, 4.23, 22.159], [0.23, 4.233, 22.156], [8.147, 5.98, 23.256], [0.374, 4.267, 20.089], [6.716, 2.415, 19.428], [0.409, 2.604, 18.114], [1.564, 6.061, 19.359], [0.925, 10.414, 17.662], [4.044, 4.229, 23.683], [5.478, 0.729, 22.16], [9.291, 0.732, 23.684], [6.036, 1.005, 15.553], [1.639, 9.481, 21.674], [8.149, 0.807, 19.753], [9.294, 4.231, 23.682], [10.101, 1.073, 15.771], [3.426, 6.341, 18.766], [9.61, 2.484, 21.866], [2.786, 4.116, 19.148], [0.587, 7.758, 20.134], [8.145, 9.479, 23.258], [9.615, 9.484, 21.869], [4.362, 2.479, 21.869], [5.434, 9.57, 15.628], [3.697, 0.292, 16.712], [6.889, 5.982, 21.673], [9.613, 5.982, 21.863], [5.924, 7.803, 20.094], [4.568, 2.199, 16.083], [8.886, 7.314, 16.236], [9.541, 4.11, 18.586], [8.144, 2.481, 23.259], [4.363, 9.478, 21.866], [6.89, 9.476, 21.675], [6.853, 4.233, 23.629], [1.603, 7.73, 23.626], [1.789, 0.353, 15.92], [1.64, 5.978, 21.67], [7.279, 9.438, 19.537], [1.313, 7.912, 17.964], [4.364, 5.979, 21.866], [0.228, 0.735, 22.159], [4.504, 4.03, 16.875], [3.613, 9.154, 19.045], [5.372, 1.855, 18.03], [1.693, 9.474, 19.347], [1.803, 2.503, 19.599], [9.295, 7.729, 23.679], [8.876, 9.575, 18.073], [0.23, 7.73, 22.154], [5.482, 7.728, 22.159], [2.894, 5.978, 23.255], [2.893, 2.481, 23.257], [4.043, 7.728, 23.683], [9.736, 7.692, 17.862], [2.895, 9.478, 23.257], [6.887, 2.48, 21.676], [6.85, 0.73, 23.629], [4.84, 7.67, 18.282], [4.146, 9.148, 14.216], [0.009, 5.721, 17.998], [5.948, 9.58, 17.989], [2.47, 2.138, 15.27], [3.002, 4.617, 13.441], [4.52, 0.309, 18.642], [5.922, 5.912, 18.414], [9.464, 4.976, 14.727], [4.901, 7.761, 16.369], [8.319, 2.547, 17.96], [8.616, 10.247, 15.143], [4.468, 4.706, 18.55], [4.995, 5.389, 14.471], [7.071, 6.142, 19.782], [2.747, 2.796, 13.57], [9.841, 3.007, 15.036], [7.133, 8.991, 14.795], [7.175, 6.524, 15.312]]}, "structure_after_r2SCAN": {"cell_angstrom": [10.5, 10.5, 29.0], "elements": "O O O Si O Si Si Si O O O O O O Si O Si Si O O O O O O Si O Si O O Si Si Si O Si O O O Si Si O O O O O O O O Si O O O Si O Si O O O O O O Si O Si O Si O Si O Si O Si O O O O O O O Hf O O O O O O Hf Hf Hf O Hf O Hf O O Hf O O O O O O O O O O Hf O O Hf O O O O Hf O Hf Hf O O O O Hf O Hf O O Hf O O O Hf Hf O O Hf Hf Hf Hf O Hf Hf O O Hf O O O O O Al O O O O Hg Al Hg Al Al Hg O Hg", "tags": "101000111111111001111000110001010101111100111011101011100000001001110000112112112122122211111222121211211222112211112222212112211111212222212221111111111111111111", "positions_angstrom": [[5.328, 7.896, 11.572], [4.009, 0.845, 5.912], [0.811, 0.525, 11.488], [4.506, 9.771, 6.027], [3.148, 3.468, 6.379], [2.521, 4.906, 6.976], [3.467, 4.929, 9.935], [9.11, 2.957, 9.37], [5.613, 0.044, 12.533], [0.48, 5.437, 12.676], [9.214, 1.841, 12.406], [1.587, 9.409, 14.321], [2.46, 5.636, 11.0], [8.889, 6.939, 12.801], [5.362, 1.689, 12.504], [4.399, 2.02, 8.272], [7.486, 9.611, 6.218], [3.977, 1.98, 9.828], [3.11, 1.183, 12.54], [3.082, 0.642, 10.051], [7.643, 9.049, 11.784], [7.993, 0.663, 6.077], [10.472, 0.589, 6.462], [8.596, 8.468, 5.804], [6.074, 9.374, 11.498], [7.408, 6.614, 10.712], [9.773, 7.464, 6.36], [3.448, 8.718, 5.316], [9.188, 4.302, 8.489], [2.404, 0.218, 11.446], [3.411, 1.947, 6.975], [9.447, 5.446, 13.118], [0.634, 7.739, 5.47], [0.197, 1.994, 11.716], [2.069, 1.305, 7.633], [2.681, 9.203, 11.898], [2.44, 7.039, 13.342], [8.45, 7.688, 11.384], [2.056, 5.67, 12.546], [7.828, 2.911, 10.358], [2.666, 6.396, 6.268], [0.243, 10.16, 8.857], [9.657, 8.143, 10.461], [3.164, 3.35, 10.185], [1.045, 2.784, 12.84], [9.349, 5.873, 6.287], [5.87, 9.857, 9.961], [2.71, 8.638, 13.392], [1.67, 8.002, 9.683], [8.902, 1.745, 8.355], [5.154, 2.042, 10.937], [9.834, 4.478, 7.001], [4.956, 5.411, 10.454], [8.038, 2.9, 11.947], [10.439, 2.786, 10.318], [1.863, 9.152, 7.156], [10.144, 7.732, 7.937], [6.03, 9.548, 5.446], [9.42, 3.087, 6.196], [0.948, 4.583, 7.15], [9.185, 1.55, 6.755], [3.348, 5.159, 8.333], [5.812, 6.782, 10.438], [7.209, 9.273, 7.781], [2.166, 7.961, 6.042], [6.808, 2.406, 12.808], [0.247, 8.506, 9.255], [8.548, 4.389, 12.302], [1.078, 0.036, 7.517], [4.611, 9.432, 7.625], [5.838, 8.989, 8.579], [5.655, 7.423, 8.968], [8.107, 4.33, 19.245], [4.584, 2.564, 13.715], [1.681, 4.027, 23.215], [5.52, 3.742, 19.595], [2.986, 0.727, 18.899], [4.12, 0.518, 23.265], [9.677, 0.716, 17.983], [8.376, 7.282, 18.869], [1.716, 2.28, 21.259], [5.754, 0.337, 19.633], [1.68, 0.527, 23.212], [6.932, 7.522, 23.216], [0.474, 0.493, 19.609], [5.557, 4.021, 21.742], [0.309, 4.024, 21.74], [8.225, 5.77, 22.84], [0.478, 4.043, 19.65], [6.831, 2.224, 19.047], [0.502, 2.356, 17.691], [1.686, 5.862, 18.967], [0.861, 9.927, 17.33], [4.122, 4.02, 23.266], [5.557, 0.519, 21.743], [9.37, 0.523, 23.268], [6.025, 0.878, 15.193], [1.718, 9.272, 21.258], [8.228, 0.62, 19.409], [9.373, 4.022, 23.266], [10.196, 0.929, 15.49], [3.624, 6.095, 18.503], [9.688, 2.275, 21.45], [2.9, 3.852, 18.675], [0.621, 7.598, 19.698], [8.224, 9.27, 22.841], [9.694, 9.275, 21.452], [4.44, 2.27, 21.452], [5.54, 9.49, 15.323], [3.747, 0.115, 16.423], [6.967, 5.772, 21.257], [9.692, 5.772, 21.446], [6.015, 7.613, 19.656], [4.579, 2.084, 15.795], [9.502, 7.521, 15.761], [9.654, 3.933, 18.145], [8.222, 2.272, 22.843], [4.442, 9.269, 21.45], [6.968, 9.266, 21.259], [6.932, 4.024, 23.213], [1.682, 7.521, 23.209], [1.776, 0.24, 15.692], [1.718, 5.769, 21.254], [7.336, 9.26, 19.127], [1.655, 7.559, 17.665], [4.442, 5.77, 21.45], [0.306, 0.526, 21.742], [4.597, 3.993, 16.477], [3.764, 8.921, 18.654], [5.392, 1.741, 17.69], [1.869, 9.271, 19.049], [1.866, 2.302, 19.199], [9.374, 7.52, 23.262], [8.829, 9.424, 17.673], [0.309, 7.521, 21.738], [5.56, 7.519, 21.743], [2.973, 5.769, 22.838], [2.972, 2.271, 22.841], [4.122, 7.519, 23.266], [10.048, 7.694, 17.537], [2.973, 9.268, 22.84], [6.966, 2.27, 21.26], [6.929, 0.521, 23.213], [4.979, 7.415, 17.912], [4.093, 8.904, 14.147], [0.029, 5.616, 17.643], [5.977, 9.33, 17.475], [2.506, 2.059, 15.16], [2.899, 4.56, 13.462], [4.569, 0.113, 18.227], [6.09, 5.681, 18.044], [9.273, 4.918, 14.689], [5.287, 7.235, 15.869], [8.39, 2.344, 17.586], [8.802, 10.043, 14.768], [4.59, 4.5, 18.229], [4.228, 5.647, 14.871], [7.262, 5.947, 19.382], [2.726, 2.685, 13.432], [9.827, 2.915, 14.838], [7.226, 8.837, 14.545], [7.55, 6.665, 15.402]]}, "run_times": ["melt and quench of 2 cells with the learned potential PET-MAD, 64 runs (162 atoms): 2,296 to 6,358 s each on 4 vCPUs (AMD EPYC, Intel Xeon).", "r²SCAN relaxation, 126 runs (162 atoms): 115 to 1,462 s each on 16 vCPUs (AMD EPYC, Intel Xeon).", "HSE06 single point, 4 runs (162 atoms): 617 to 666 s each on 16 vCPUs (AMD EPYC)."]}